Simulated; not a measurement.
{"material": "amorphous W₅₀B₃₇Si₈Ta₅", "nominal_atomic_percent": {"B": 37.0, "Si": 8.0, "Ta": 5.0, "W": 50.0}, "how_its_cells_were_made": "The learned potential PET-MAD-S 1.6 cooled 6 melts of about 100 atoms (starting temperature 4500 K) at 120 K/ps, with its pressure corrected to DFT's, to 45% of their starting temperature, and then to 300 K in a few ps. VASP, in r²SCAN at one k-point, without spin, then relaxed each glass's atoms and volume at 0 K. So fast a quench leaves more disorder than a real glass has, and the composition may really crystallise or unmix.", "cell": "Number 5 of 6. One cell's values scatter about the glass's.", "atoms_in_the_cell": {"B": 37, "Si": 8, "Ta": 5, "W": 50}, "structure": {"method": "A learned potential's quench, relaxed in r²SCAN by VASP.", "cubic_cell_side_angstrom": 10.707, "positions_angstrom": {"B": [[8.45, 8.66, 3.36], [3.91, 6.09, 1.02], [1.67, 10.01, 6.78], [3.67, 5.02, 7.32], [7.85, 4.85, 6.41], [3.03, 5.69, 5.73], [2.15, 8.4, 2.79], [10.06, 4.21, 10.38], [5.08, 0.87, 7.57], [8.12, 1.13, 2.56], [8.44, 4.73, 2.43], [4.4, 3.37, 4.07], [5.31, 2.18, 3.23], [7.77, 3.71, 5.04], [0.03, 6.78, 5.8], [8.1, 8.38, 7.35], [0.47, 1.72, 3.16], [10.03, 4.6, 8.63], [1.07, 3.23, 3.84], [9.58, 7.35, 0.56], [10.52, 10.1, 6.08], [2.14, 7.67, 9.7], [7.37, 7.29, 8.49], [4.68, 6.34, 6.42], [8.81, 0.8, 8.53], [4.98, 8.04, 6.25], [6.62, 8.9, 1.77], [6.11, 0.2, 6.33], [6.74, 2.06, 2.32], [1.65, 4.47, 2.46], [9.75, 1.32, 2.01], [7.63, 7.44, 4.22], [4.52, 0.99, 9.27], [0.77, 2.21, 6.84], [2.59, 3.66, 8.12], [8.43, 4.35, 7.99], [1.78, 7.04, 5.91]], "Si": [[9.68, 1.58, 5.91], [5.9, 6.45, 3.8], [3.36, 4.15, 1.11], [6.77, 7.73, 10.55], [4.33, 7.65, 10.03], [1.48, 0.57, 10.32], [3.52, 0.67, 1.1], [6.83, 3.76, 9.44]], "Ta": [[6.23, 9.28, 4.6], [0.64, 2.8, 1.06], [8.27, 3.03, 0.86], [5.59, 4.46, 5.74], [7.4, 2.55, 7.07]], "W": [[10.28, 5.33, 1.68], [4.68, 7.85, 2.12], [10.06, 3.91, 6.35], [3.73, 5.24, 3.24], [9.72, 0.9, 10.49], [9.2, 6.4, 7.51], [0.89, 10.54, 2.11], [2.63, 3.44, 5.73], [9.23, 8.37, 5.4], [6.85, 6.91, 6.21], [1.46, 0.89, 5.05], [3.07, 9.74, 8.91], [5.93, 9.1, 7.95], [2.98, 2.54, 10.15], [2.71, 1.33, 7.66], [0.33, 6.26, 9.78], [8.63, 9.84, 1.47], [5.7, 0.08, 2.4], [10.48, 8.04, 2.58], [5.42, 2.38, 0.55], [0.61, 8.17, 7.63], [5.78, 5.25, 0.68], [2.87, 2.29, 2.88], [9.47, 3.05, 3.56], [3.24, 7.48, 7.61], [8.34, 5.7, 10.02], [1.87, 6.64, 1.32], [0.17, 0.2, 8.11], [8.26, 10.47, 6.74], [5.5, 9.9, 10.56], [7.18, 1.51, 4.55], [0.28, 8.94, 10.4], [3.81, 9.92, 6.15], [1.19, 8.86, 4.8], [6.84, 1.09, 9.31], [9.45, 10.68, 3.97], [4.77, 3.12, 8.09], [4.58, 1.54, 5.36], [3.57, 7.58, 4.63], [7.75, 6.84, 2.09], [3.07, 5.37, 9.6], [5.54, 5.94, 8.62], [3.4, 10.19, 3.49], [8.98, 5.68, 4.45], [1.01, 5.4, 4.33], [2.73, 9.12, 0.76], [1.28, 5.39, 7.36], [0.6, 2.86, 8.97], [6.55, 4.09, 3.08], [8.55, 9.2, 9.34]]}}, "density": {"method": "The volume that VASP's r²SCAN gave after the learned potential's quench.", "known_error": "Against 31 measured amorphous metals it was 3% high on average, and its root-mean-square error in a change was 9%.", "g_per_cm3": 14.5}, "resistivity": {"method": "Calculated by the Kubo–Greenwood formula, in r²SCAN without spin, by our plane-wave PAW DFT code, at 500 eV on a shifted 3×3×3 mesh. The formula's delta function is broadened to a half-width of 0.1 eV at 1/e of its height. The conductivity is averaged over the axes. The structure is VASP's relaxed one, with no thermal motion, so the temperature enters only by the Fermi function. Spin–orbit coupling, localisation beyond the cell, and a real sample's impurities, voids and surfaces are left out.", "known_error": "It narrowly missed our bar on 93 measured amorphous metals with under 40% of Mn, Fe and Co. It was about 10% low on average, and the root-mean-square error of the logarithm was 26% (32% among films), against 53% for one constant. By a split made afterwards, the 71 that are based on transition metals give 21% against 28%, with 83% of clearly different pairs in the right order, where our bar is 85%. All ten that measure over 300 µΩ cm came out at 0.4 to 0.7 of that. Only one of the 93 held nitrogen, and none was a boride or phosphide of an early transition metal.", "at_300_k_microohm_cm": 167.0, "at_other_broadenings_microohm_cm": {"0.05 eV": 184.0, "0.2 eV": 159.0, "0.4 eV": 159.0}, "notes_on_the_results": {"cautions": ["Among the checked alloys that were calculated at 100 to 200 µΩ cm, one constant did as well as this method (22%), so a small difference from another such alloy may not be real."]}}, "density_of_states": {"method": "Our sums over the same levels, in r²SCAN without spin, by our plane-wave PAW DFT code, each broadened by exp(−x²/s²) with s = 0.15 eV, and counting both spins.", "known_error": "It wasn't checked against measurements. A measured Sommerfeld coefficient is larger than the bare one, by the electrons' coupling to vibrations and spins.", "at_the_fermi_level_per_ev_and_atom": 0.4}, "run_times": ["r²SCAN ground state and Kubo–Greenwood sums in our DFT code (100 atoms): 134 s on 16 vCPUs (AMD EPYC)."]}